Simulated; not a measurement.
{"formula": "La5InS8", "space_group": "I-4", "property": "electric field gradients and quadrupole couplings", "method": {"name": "r²SCAN", "program": "dft", "known_error": "In our tests on 74 crystals, 83 quadrupole couplings of various elements lay typically 10% from the measured ones, and within 25% four times in five, though small ones can be far off."}, "notes": ["The gradients are for atoms at rest. Vzz is the tensor's principal value of largest size. A coupling is the size of eQVzz/h, for the isotope's tabulated quadrupole moment Q (Stone, IAEA, INDC(NDS)-0833, 2021). A site's number counts its element's sites in the structure's order.", "Spin–orbit coupling is left out, which can move the gradients at and beside In. In our tests it moved some heavy elements' by next to nothing, and Bi's in Bi₂Se₃ by over half."], "structure": {"cell": {"a": 8.864, "c": 8.732}, "sites": [["La", "2a", 0, 0, 0], ["La", "8g", 0.1342, 0.248, 0.6198], ["In", "2c", 0, 0.5, 0.25], ["S", "8g", 0.0745, 0.3166, 0.9371], ["S", "8g", 0.0768, 0.1645, 0.3015]], "relaxed_in": "r²SCAN", "starting_structure": "a calculated one from the Alexandria database"}, "values": {"sites": {"La1": {"Vzz_1e21_V_per_m2": 2.62, "asymmetry": 0.0, "isotope": "139La", "quadrupole_coupling_size_MHz": 13.0, "highest_NQR_line_MHz": 2.79}, "La2": {"Vzz_1e21_V_per_m2": 8.08, "asymmetry": 0.65, "isotope": "139La", "quadrupole_coupling_size_MHz": 40.2, "highest_NQR_line_MHz": 8.23}, "In": {"Vzz_1e21_V_per_m2": 3.26, "asymmetry": 0.0, "Vzz_axis": "along c", "isotope": "115In", "quadrupole_coupling_size_MHz": 60.9, "highest_NQR_line_MHz": 10.2}, "S1": {"Vzz_1e21_V_per_m2": -1.63, "asymmetry": 0.51, "isotope": "33S", "quadrupole_coupling_size_MHz": 2.73, "highest_NQR_line_MHz": 1.42}, "S2": {"Vzz_1e21_V_per_m2": -1.85, "asymmetry": 0.64, "isotope": "33S", "quadrupole_coupling_size_MHz": 3.1, "highest_NQR_line_MHz": 1.65}}}, "ground_state": {"method": "r²SCAN", "program": "dft", "energy_above_hull_meV_per_atom": 38, "magnetic_order": "none"}, "notes_on_the_results": {"notes": ["By Löwdin's projections, In's p orbital along the axis of Vzz holds 0.34 electrons, and the two across it 0.38 each on average. These counts move charge from anions to cations, so they compare only between sites with like neighbours, and to about 0.03 electron. In our tests an imbalance of under 0.2 electron followed the gradient poorly.", "The remaining notes are on the crystal's structure and ground state.", "At its size, the gap in r²SCAN is typically 20 to 40% too narrow, by our tests, and can be under half the real one."]}, "run_times": {"this_property": ["r²SCAN single point with electric field gradients (14 atoms, 108 k-points): 18 s on 4 vCPUs (AMD EPYC).", "r²SCAN single point (14 atoms, 108 k-points): 29 s on 4 vCPUs (AMD EPYC).", "Together these used 3.1 vCPU-minutes."]}}